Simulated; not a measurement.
{"material": "amorphous SiO₂/largely crystalline HfO₂ with an oxide layer of 75% Sr and 25% Mg", "family": "dipole layers between amorphous silica and largely crystalline hafnia", "design": {"dopant": "Mg", "codopant": "Sr", "share": 75}, "added_cations_1e14_per_cm2": {"Mg": 1.81, "Sr": 5.44}, "method": "Learned potentials made this structure. NEP89 quenched the two films, and PET-MAD relaxed them, and then, with every mass set to 25 u, melted the middle of the stack at 5000 K, held it at 3200 K for 4.5 ps, cooled it to 1400 K in 9 ps and then to 100 K, and relaxed it. r²SCAN at 500 eV (PAW, Γ point, dipole correction) then relaxed it for up to 12 steps, towards 0.12 eV/Å. Atoms tagged 0 stayed where the potentials put them, and those tagged 2 moved as one body. The undoped stacks' and crystalline oxides' values were calculated beforehand in the DFT code, with the same PAW files. A threshold shift is the vacuum step of a blank, which is the same stack with a layer of HfO₂, less this stack's.", "check_against_measurements": "This method missed its check: for six elements, differences between mean shifts were 0.32 V off, where 0.25 was allowed and predicting no change gives 0.44. That supports a large change's direction, and not its size. The other quantities are unchecked. Measured with Sr alone, in other stacks: the most negative of five caps of unknown dose (Kirsch et al., Applied Physics Letters, 2008), whose shifts were 0.25 to 0.6 V in size (Sivasubramani et al., VLSI Symposium 2007).", "limits": "There is no silicon channel, gate metal or fixed charge, and the layer was put at the interface by hand. The potentials have no explicit long-range electrostatics. PET-MAD's energies favour large dipoles more than r²SCAN's do, so it probably exaggerates differences between layers. The slab's free faces can set its gap. The melt's height is fixed by an assumed volume for each oxide, which the added thickness mostly repeats.", "note": "This is one small glass. Its step scatters from glass to glass by 0.6 to 1.2 V, depending on the layer, so only the mean of many is a prediction. A state's shares are as the DFT code divides it among the atoms, and another division would give other shares.", "zero_of_the_shifts": "The blank only adds HfO₂ to HfO₂, which should shift nothing, yet its vacuum step lies 0.26 ± 0.05 V from that of the stack with no layer, for an unknown cause. So the zero of these shifts is unsure by about that much, and those from the blank were mostly more negative than the measured ones.", "threshold_shift_of_all_cells_V": {"mean": -1.016, "standard_error": 0.078, "cells": 127, "mean_from_the_stack_with_no_layer": -0.744}, "r2SCAN": {"vacuum_step_hafnia_less_silica_eV": -0.313, "slab_gap_eV": 3.99, "highest_filled_state_shares": {"Si": 0.0, "O": 0.94, "Hf": 0.05, "Sr": 0.01, "Mg": 0.01}, "lowest_empty_state_shares": {"Si": 0.2, "O": 0.66, "Hf": 0.01, "Sr": 0.13, "Mg": 0.01}, "threshold_shift_V": -0.954, "largest_force_left_eV_per_angstrom": 0.056, "dopants": {"Mg": {"effective_coordination_number": 3.79, "oxygen_bond_angstrom": 1.962, "share_of_its_oxygens_on_Si": 0.38, "share_of_its_oxygens_on_Hf": 0.75}, "Sr": {"effective_coordination_number": 5.03, "oxygen_bond_angstrom": 2.533, "share_of_its_oxygens_on_Si": 0.55, "share_of_its_oxygens_on_Hf": 0.62}}, "Si_O_Si_bridges": 42, "oxygens_on_one_Si": 12, "O_O_bonds": 0}, "structure_from_the_learned_potentials": {"cell_angstrom": [10.5, 10.5, 29.0], "elements": "Si O Si O O O O O O Si O O Si O O O Si O O O Si O O O Si O O O O O Si O Si Si Si Si Si Si O O O O O Si Si O O O Si O O Si O Si Si O O Si O Si O O O O Si O O O O O Si O O O O Hf O O O O Hf O O Hf O Hf Hf O O O O O Hf O Hf O Hf O Hf Hf Hf O Hf O Hf O Hf O Hf O O Hf O O Hf O Hf O O O O O O Hf Hf Hf Hf O O O O Hf O O O O O O O O O Hf O O O O Sr O Sr Mg O Sr O O Sr O Sr Sr Mg O", "tags": "1101011001111011100000001111101011110001110010010010100110011011100100011222211212221212111121121112121222112221121122111211122112222222111122121111111111111111", "positions_angstrom": [[9.823, 2.464, 13.964], [10.222, 0.938, 14.248], [9.562, 9.841, 6.586], [5.982, 8.653, 12.414], [8.583, 8.67, 5.978], [8.565, 7.944, 12.53], [1.626, 1.005, 11.599], [3.155, 3.699, 8.141], [9.185, 4.072, 5.881], [3.877, 3.92, 13.909], [2.05, 9.116, 10.278], [0.176, 9.301, 11.975], [8.026, 8.224, 9.669], [2.905, 9.26, 7.874], [4.513, 8.216, 10.074], [5.704, 3.743, 9.982], [3.449, 9.41, 9.443], [1.441, 1.63, 7.576], [7.373, 2.01, 6.06], [2.531, 6.176, 7.591], [7.741, 3.559, 6.512], [5.068, 5.57, 7.87], [2.299, 7.861, 5.65], [6.284, 1.317, 8.332], [1.649, 9.868, 11.631], [1.156, 2.898, 9.888], [7.892, 9.795, 10.013], [4.316, 3.82, 12.222], [7.802, 0.1, 12.379], [8.574, 0.166, 7.603], [2.639, 8.956, 14.295], [7.752, 3.458, 8.168], [5.587, 7.631, 11.146], [6.722, 2.662, 9.215], [4.768, 4.737, 10.969], [8.23, 0.607, 10.883], [7.122, 0.737, 7.076], [2.515, 6.272, 5.973], [0.587, 4.054, 7.596], [5.309, 6.101, 11.69], [8.3, 2.986, 14.024], [3.578, 5.332, 10.032], [2.121, 0.061, 5.672], [1.067, 1.28, 6.008], [9.998, 7.847, 11.707], [4.037, 5.784, 5.496], [10.129, 0.573, 5.673], [0.3, 6.629, 12.374], [3.575, 5.255, 8.425], [0.416, 9.106, 7.098], [9.982, 5.825, 14.932], [7.108, 8.424, 6.677], [9.746, 1.09, 10.606], [5.492, 5.781, 6.31], [1.964, 9.177, 6.547], [7.768, 9.178, 14.576], [2.805, 9.625, 12.776], [1.657, 3.068, 8.313], [7.347, 8.009, 8.236], [0.46, 2.051, 11.101], [9.522, 7.719, 10.125], [6.373, 9.893, 6.517], [7.028, 7.292, 10.509], [10.381, 2.92, 12.361], [7.475, 9.103, 13.013], [0.985, 2.749, 5.298], [1.237, 5.369, 5.425], [7.338, 1.932, 10.55], [6.233, 7.219, 6.044], [6.572, 4.59, 5.984], [0.334, 4.105, 5.996], [1.044, 8.6, 14.395], [5.943, 6.098, 18.133], [2.323, 8.207, 21.881], [0.56, 3.274, 23.696], [4.072, 7.094, 22.168], [5.818, 5.687, 21.682], [0.632, 6.835, 19.911], [3.893, 1.806, 20.067], [7.576, 0.467, 23.633], [4.044, 9.912, 17.194], [4.068, 3.278, 23.694], [0.567, 0.465, 23.639], [4.066, 1.843, 22.17], [5.48, 0.799, 17.327], [0.572, 7.091, 22.174], [9.228, 2.84, 19.032], [7.564, 3.277, 23.692], [5.927, 3.057, 18.598], [0.864, 1.793, 19.991], [7.322, 6.981, 20.12], [4.331, 9.844, 19.34], [9.314, 4.426, 23.269], [3.258, 7.495, 14.49], [5.88, 4.772, 19.538], [2.31, 0.43, 21.684], [9.171, 6.179, 19.543], [0.48, 9.59, 19.557], [5.742, 1.091, 19.33], [2.314, 4.426, 23.269], [2.254, 3.043, 18.907], [5.816, 2.958, 21.874], [0.101, 4.629, 16.648], [4.065, 5.718, 23.636], [0.562, 1.84, 22.167], [4.078, 8.526, 23.696], [5.679, 8.068, 19.261], [9.581, 6.196, 17.597], [5.817, 4.428, 23.263], [7.572, 8.526, 23.694], [5.823, 8.21, 21.873], [1.299, 6.482, 14.391], [2.355, 8.935, 17.979], [9.315, 5.686, 21.688], [2.23, 10.5, 19.582], [2.568, 1.123, 17.937], [9.325, 9.679, 23.265], [9.326, 8.208, 21.881], [3.578, 4.551, 19.202], [4.128, 7.101, 20.074], [7.985, 4.456, 19.605], [0.577, 8.523, 23.702], [9.286, 0.965, 18.257], [0.478, 8.062, 17.905], [8.958, 10.151, 19.613], [7.567, 1.842, 22.163], [5.825, 9.676, 23.264], [0.345, 4.159, 19.0], [2.605, 4.947, 14.099], [5.82, 0.434, 21.682], [7.563, 5.719, 23.641], [7.572, 7.093, 22.168], [4.069, 0.467, 23.638], [2.313, 2.954, 21.884], [9.321, 0.433, 21.678], [2.308, 5.682, 21.686], [9.06, 8.217, 18.864], [6.935, 9.732, 19.33], [1.915, 3.646, 17.04], [5.092, 4.377, 14.887], [0.566, 5.715, 23.646], [2.324, 9.676, 23.27], [7.674, 1.651, 20.096], [9.314, 2.961, 21.876], [5.275, 8.361, 17.259], [9.99, 8.975, 16.546], [8.758, 5.161, 13.019], [8.977, 3.461, 17.173], [6.734, 2.804, 16.124], [2.464, 6.057, 19.795], [3.223, 10.053, 15.322], [1.824, 1.662, 15.606], [3.53, 2.359, 14.09], [1.467, 6.443, 16.527], [4.332, 1.215, 12.046], [0.23, 3.351, 14.976], [7.844, 7.811, 16.652], [3.962, 5.95, 16.475], [9.828, 9.645, 14.77], [4.035, 0.295, 9.911]]}, "structure_after_r2SCAN": {"cell_angstrom": [10.5, 10.5, 29.0], "elements": "Si O Si O O O O O O Si O O Si O O O Si O O O Si O O O Si O O O O O Si O Si Si Si Si Si Si O O O O O Si Si O O O Si O O Si O Si Si O O Si O Si O O O O Si O O O O O Si O O O O Hf O O O O Hf O O Hf O Hf Hf O O O O O Hf O Hf O Hf O Hf Hf Hf O Hf O Hf O Hf O Hf O O Hf O O Hf O Hf O O O O O O Hf Hf Hf Hf O O O O Hf O O O O O O O O O Hf O O O O Sr O Sr Mg O Sr O O Sr O Sr Sr Mg O", "tags": "1101011001111011100000001111101011110001110010010010100110011011100100011222211212221212111121121112121222112221121122111211122112222222111122121111111111111111", "positions_angstrom": [[9.701, 2.352, 13.826], [10.15, 0.83, 14.038], [9.562, 9.841, 6.586], [5.932, 8.643, 12.34], [8.583, 8.67, 5.978], [8.547, 7.982, 12.468], [1.61, 0.97, 11.534], [3.155, 3.699, 8.141], [9.185, 4.072, 5.881], [3.828, 3.849, 13.816], [2.019, 9.08, 10.194], [0.146, 9.28, 11.874], [8.002, 8.215, 9.667], [2.905, 9.26, 7.874], [4.484, 8.146, 10.019], [5.698, 3.749, 9.94], [3.448, 9.372, 9.432], [1.441, 1.63, 7.576], [7.373, 2.01, 6.06], [2.531, 6.176, 7.591], [7.741, 3.559, 6.512], [5.068, 5.57, 7.87], [2.299, 7.861, 5.65], [6.284, 1.317, 8.332], [1.622, 9.836, 11.54], [1.146, 2.899, 9.866], [7.856, 9.788, 9.98], [4.299, 3.746, 12.152], [7.737, 0.107, 12.314], [8.574, 0.166, 7.603], [2.591, 8.85, 14.147], [7.752, 3.458, 8.168], [5.555, 7.588, 11.106], [6.715, 2.665, 9.203], [4.745, 4.705, 10.945], [8.221, 0.602, 10.837], [7.122, 0.737, 7.076], [2.515, 6.272, 5.973], [0.587, 4.054, 7.596], [5.292, 6.063, 11.664], [8.177, 2.859, 13.822], [3.549, 5.32, 10.027], [2.121, 0.061, 5.672], [1.067, 1.28, 6.008], [9.971, 7.827, 11.634], [4.037, 5.784, 5.496], [10.129, 0.573, 5.673], [0.249, 6.581, 12.254], [3.575, 5.255, 8.425], [0.416, 9.106, 7.098], [9.92, 5.698, 14.737], [7.108, 8.424, 6.677], [9.738, 1.05, 10.511], [5.492, 5.781, 6.31], [1.964, 9.177, 6.547], [7.658, 9.197, 14.494], [2.789, 9.538, 12.647], [1.657, 3.068, 8.313], [7.347, 8.009, 8.236], [0.445, 2.009, 11.041], [9.495, 7.694, 10.059], [6.373, 9.893, 6.517], [7.007, 7.261, 10.486], [10.321, 2.881, 12.265], [7.418, 9.106, 12.935], [0.985, 2.749, 5.298], [1.237, 5.369, 5.425], [7.361, 1.953, 10.518], [6.233, 7.219, 6.044], [6.572, 4.59, 5.984], [0.334, 4.105, 5.996], [0.996, 8.505, 14.247], [5.783, 5.99, 17.94], [2.129, 8.124, 21.647], [0.366, 3.191, 23.462], [3.878, 7.011, 21.934], [5.624, 5.604, 21.448], [0.448, 6.748, 19.684], [3.705, 1.728, 19.835], [7.382, 0.384, 23.399], [3.899, 9.814, 17.026], [3.874, 3.195, 23.461], [0.373, 0.382, 23.405], [3.872, 1.76, 21.936], [5.339, 0.69, 17.134], [0.378, 7.008, 21.941], [9.066, 2.74, 18.821], [7.37, 3.194, 23.458], [5.753, 2.962, 18.38], [0.684, 1.706, 19.763], [7.136, 6.889, 19.897], [4.164, 9.765, 19.149], [9.121, 4.344, 23.036], [3.223, 7.399, 14.343], [5.711, 4.664, 19.339], [2.117, 0.347, 21.451], [8.98, 6.094, 19.316], [0.299, 9.501, 19.34], [5.578, 0.996, 19.13], [2.12, 4.343, 23.036], [2.121, 2.936, 18.71], [5.622, 2.875, 21.641], [-0.03, 4.522, 16.498], [3.871, 5.635, 23.402], [0.368, 1.757, 21.934], [3.884, 8.443, 23.462], [5.506, 7.974, 19.08], [9.419, 6.106, 17.377], [5.623, 4.345, 23.03], [7.378, 8.444, 23.46], [5.629, 8.127, 21.639], [1.23, 6.395, 14.275], [2.201, 8.836, 17.785], [9.121, 5.604, 21.455], [2.05, 10.399, 19.373], [2.41, 1.018, 17.726], [9.131, 9.596, 23.032], [9.132, 8.125, 21.647], [3.431, 4.454, 19.023], [3.921, 7.027, 19.843], [7.82, 4.359, 19.39], [0.383, 8.44, 23.468], [9.092, 0.867, 18.03], [0.332, 7.96, 17.728], [8.781, 10.059, 19.399], [7.374, 1.76, 21.93], [5.631, 9.593, 23.031], [0.191, 4.061, 18.759], [2.522, 4.828, 13.964], [5.626, 0.351, 21.448], [7.369, 5.636, 23.408], [7.378, 7.01, 21.935], [3.875, 0.384, 23.404], [2.119, 2.872, 21.65], [9.127, 0.35, 21.444], [2.114, 5.599, 21.452], [8.882, 8.126, 18.65], [6.76, 9.643, 19.128], [1.818, 3.565, 16.851], [5.026, 4.342, 14.781], [0.372, 5.632, 23.413], [2.13, 9.593, 23.036], [7.498, 1.571, 19.866], [9.12, 2.878, 21.642], [5.123, 8.264, 17.077], [9.865, 8.856, 16.352], [8.739, 5.033, 12.836], [8.812, 3.381, 16.978], [6.585, 2.68, 15.966], [2.279, 5.955, 19.564], [3.136, 9.983, 15.147], [1.748, 1.594, 15.417], [3.549, 2.277, 14.017], [1.357, 6.348, 16.377], [4.396, 1.092, 12.079], [0.079, 3.22, 14.863], [7.684, 7.767, 16.485], [3.861, 5.871, 16.355], [9.764, 9.559, 14.614], [4.053, 0.238, 9.925]]}, "run_times": ["melt and quench of 2 cells with the learned potential PET-MAD, 64 runs (160 atoms): 2,063 to 6,401 s each on 4 vCPUs (AMD EPYC, Intel Xeon).", "r²SCAN relaxation, 127 runs (160 atoms): 87 to 799 s each on 16 vCPUs (AMD EPYC, Intel Xeon).", "HSE06 single point, 4 runs (160 atoms): 402 to 529 s each on 16 vCPUs (AMD EPYC)."]}